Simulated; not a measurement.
{"formula": "Sc2PtAl3", "space_group": "P6_3/mmc", "property": "magnetic ordering temperature, exchange couplings and magnons", "method": {"name": "r²SCAN linear response, with a classical Monte Carlo", "program": "The DFT code and UppASD 6.0.2"}, "notes": ["The spins are turned slightly, with all the electrons free to relax, and the energy is mapped on E = −Σ J e·e over pairs of unit vectors, so a positive J favours parallel spins.", "The Curie–Weiss temperature is much rougher than an ordering temperature, and can have the wrong sign where couplings compete.", "A coupling's neighbours are the number of such pairs that an atom of its first site has, on average.", "The values leave out spin–orbit coupling."], "caution": "Some of these results are doubtful; see the notes after them.", "values": {"curie_temperature_K": 152, "mean_field_temperature_K": 259, "curie_weiss_temperature_K": 259, "model_keeps_the_order": true, "magnon_bandwidth_meV": 478, "mean_spins_with_what_they_induce_μB": {"Sc": 0.53}, "chief_couplings": [{"pair": "Sc–Sc", "distance_Å": 3.15, "neighbours": 1, "J_meV": 36.2}, {"pair": "Sc–Sc", "distance_Å": 3.26, "neighbours": 3, "J_meV": 6.6}, {"pair": "Sc–Sc", "distance_Å": 5.22, "neighbours": 6, "J_meV": -0.8}, {"pair": "Sc–Sc", "distance_Å": 5.29, "neighbours": 1, "J_meV": 6.5}, {"pair": "Sc–Sc", "distance_Å": 5.33, "neighbours": 6, "J_meV": 0.7}, {"pair": "Sc–Sc", "distance_Å": 6.19, "neighbours": 6, "J_meV": -1.0}]}, "structure": {"cell": {"a": 5.326, "c": 8.437}, "sites": [["Sc", "4f", "1/3", "2/3", 0.0634], ["Pt", "2a", 0, 0, 0], ["Al", "6h", 0.8314, 0.6628, 0.25]], "relaxed_in": "r²SCAN", "starting_structure": "a calculated one from the Open Quantum Materials Database"}, "ground_state": {"method": "r²SCAN", "program": "dft", "energy_above_hull_meV_per_atom": 0, "magnetic_order": "ferromagnetic"}, "notes_on_the_results": {"notes": ["In this calculation it is a metal.", "All of one atom's couplings add up to: Sc +67.0 meV. The model fades them out between 12 and 24 Å, and each sum is of the faded ones, though the chief couplings are given whole.", "In the model this order is stable against every small turn, so no spiral, canting or other order lies lower.", "Moments this small change their size as they turn, which the model leaves out, so the temperatures may be wrong by a factor of two or more.", "The magnons are from linear spin-wave theory without anisotropy, and the stiffness D of ħω = Dq² is 518 meV Å². That is an exchange stiffness A of 2.1 pJ/m. But the long waves depend too much on distant couplings for that to be given as a value. The higher magnons would be broadened by the electrons' spin flips. The model holds these small moments at a fixed size, so its magnons may be far off.", "The response is on a k-mesh of 600 points, with a smearing of 0.1 eV.", "A metal's distant couplings converge slowly. In our test on 142 metals of up to 16 atoms, by the force theorem, a k-mesh 1.5 times as fine, with the couplings faded out by 36 Å, changed the mean-field temperature by a median 1%. It changed those stiffnesses and magnon speeds that we would give as values by a median 3%, and one in ten by over 14%, and it reversed the order's stability against small turns in 9 of the metals.", "The remaining notes are on the crystal's structure and ground state.", "DFT often gives a metal weak moments that the real one lacks, so this one's may not be real."]}, "run_times": {"this_property": ["r²SCAN single point (12 atoms, 100 k-points, spin-polarised, light settings): 17 s on 4 vCPUs (AMD EPYC).", "r²SCAN single point with exchange couplings (12 atoms, 600 k-points, spin-polarised): 10 min on 8 vCPUs (Intel Xeon).", "UppASD, classical Heisenberg Monte Carlo temperature scan with the model's ground state and spin waves (4 spins and 2,210 couplings per cell, supercells of some thousands of spins): 7.3 min on 2 vCPUs (AMD EPYC).", "Together these used 98 vCPU-minutes."]}}